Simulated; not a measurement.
{"formula": "Na5NbS4Cl2", "space_group": "Amm2", "property": "band gap", "method": {"name": "HSE06, without phonons or spin–orbit coupling, but for the values that name the coupling", "program": "dft", "known_error": "We have no test on such crystals, and in our tests on other compounds of early transition metals HSE06 was usually wider than the measured gap, mostly an edge of absorption, by 0.4 to 1.0 eV."}, "notes": ["Coordinates of k are in the reciprocal axes of the conventional cell."], "structure": {"cell": {"a": 8.005, "b": 11.063, "c": 6.737}, "sites": [["Na", "2a", 0, 0, 0], ["Na", "8f", 0.2514, 0.1957, 0.4849], ["Nb", "2b", 0.5, 0, 0.9633], ["S", "4c", 0.2713, 0, 0.7613], ["S", "4e", 0.5, 0.1641, 0.1695], ["Cl", "4d", 0, 0.1955, 0.2192]], "relaxed_in": "r²SCAN+rVV10", "starting_structure": "a calculated one from the Alexandria database"}, "values": {"band_gap_eV": 3.2, "gap_type": "indirect", "valence_top_at": "zone-boundary point k = (0.5, 1, 0)", "conduction_bottom_at": "zone-boundary point k = (0, 1, 0)", "least_direct_gap_eV": 3.23, "least_direct_gap_at": "zone-boundary point k = (0, 1, 0)", "band_gap_with_spin_orbit_eV": 3.2}, "ground_state": {"method": "r²SCAN+rVV10", "program": "dft", "energy_above_hull_meV_per_atom": 42, "band_gap_eV": 2.56, "magnetic_order": "none"}, "notes_on_the_results": {"notes": ["Spin–orbit coupling doesn't change the gap in r²SCAN on this structure, and so is taken not to change HSE06's."]}, "run_times": {"this_property": ["HSE06 single point with band energies (12 atoms, 36 k-points, bands at 3 k-points): 8 s on 16 vCPUs (AMD EPYC).", "r²SCAN single point, 2 runs (12 atoms): 9 s (36 k-points) and 20 s (144 k-points) on 4 vCPUs (Intel Xeon).", "r²SCAN single point with band energies, 2 runs (12 atoms, 36 k-points): 12 s (bands at 15 k-points) and 24 s (bands at 57 k-points) on 4 vCPUs (Intel Xeon).", "r²SCAN+SOC single point with band energies (12 atoms, 36 k-points, with a search for the band edges over many further k-points): 34 s on 16 vCPUs (Intel Xeon).", "Together these used 16 vCPU-minutes.", "Of these, the runs added for a study of the band edges with spin–orbit coupling (methods run: r²SCAN, r²SCAN+SOC) used 13 vCPU-minutes.", "A calculation may also rest on runs that weren't added for it."]}}